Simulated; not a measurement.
{"formula": "K4YNp3O12", "space_group": "C2/m", "property": "relaxed structure and formation energy", "method": {"name": "r²SCAN+U (U = 1 eV on Np)", "program": "dft", "known_error": "On 18 oxides and halides of Np and Pu in our tests, each left out of the fit of its elements' energies, it missed measured formation enthalpies by 0.04 eV per atom on average, but, partly against estimated enthalpies, it put some halides 0.05 to 0.27 too low."}, "notes": ["A learned potential took the relaxation's first steps, and DFT finished it. No distortion of lower symmetry was looked for, except any that an order of spins or orbitals brings, so the crystal may be unstable against one.", "The values with spin–orbit coupling rest on a further run, with no atom moved and the spins started along c. All the others leave it out.", "The hull is built from a list of measured and predicted phases of these elements, in the same method. Most of those were relaxed by a learned potential and then loosely by DFT, which in a few left the potential's cell as it was.", "The energies of the metals with a U, and of O₂, F₂ and Cl₂, each have a shift that is fitted to measured formation enthalpies.", "A label such as K1 counts that element's sites, in the structure's order.", "The formation energy is relative to bcc K, hcp Y (ferromagnetic in r²SCAN, unlike the real metal; the moments lower that metal by about 40 meV per Y atom), Np's fitted energy and O₂'s fitted energy.", "The moments on neptunium are the spins alone, without the orbital moment, which opposes the spin and is usually as large or larger. The real moments on neptunium, and their order, may be quite different, or they may vanish.", "Neptunium has no stable isotope, so this crystal is radioactive.", "The formation energy isn't corrected for spin–orbit coupling.", "In our tests on NpO₂ and PuO₂, the gap in r²SCAN+U was 0.9 to 1.4 eV too narrow (against the measured gaps in McCleskey et al., J. Appl. Phys. 113, 013515, 2013).", "With spin–orbit coupling a gap in r²SCAN+U is usually too narrow, so it needn't be nearer the real one than the gap without.", "r²SCAN+U can choose the wrong magnetic order, or give one to a crystal that really has none.", "With a U, an order of the f orbitals can distort a crystal far more than it really does."], "caution": "Some of these results are doubtful; see the notes after them.", "structure": {"cell": {"a": 12.047, "b": 8.551, "c": 8.523, "beta": 134.83}, "sites": [["K", "4e", 0.25, 0.25, 0], ["K", "4f", 0.25, 0.25, 0.5], ["Y", "2a", 0, 0, 0], ["Np", "2b", 0, 0.5, 0], ["Np", "2c", 0, 0, 0.5], ["Np", "2d", 0, 0.5, 0.5], ["O", "4g", 0, 0.2647, 0], ["O", "4h", 0, 0.2611, 0.5], ["O", "4i", 0.0001, 0, 0.7331], ["O", "4i", 0.2586, 0, 0.7623], ["O", "4i", 0.2645, 0, 0.2633], ["O", "4i", 0.4975, 0, 0.7488]], "relaxed_in": "r²SCAN+U (U = 1 eV on Np)", "before_relaxation": {"source": "a calculated one from the Alexandria database", "space_group": "Im-3m", "cell": {"a": 8.595}, "sites": [["K", "8c", 0.25, 0.25, 0.25], ["Y", "2a", 0, 0, 0], ["Np", "6b", 0, 0.5, 0.5], ["O", "12d", 0.25, 0, 0.5], ["O", "12e", 0.2657, 0, 0]]}}, "values": {"formation_energy_eV_per_atom": -2.953, "energy_above_hull_meV_per_atom": 3, "band_gap_eV": 1.63, "density_g_per_cm3": 6.13, "volume_Å3_per_atom": 15.57, "magnetic_order": "ferrimagnetic", "kind_of_order_is_decided_in_this_method": false, "net_moment_μB_per_formula_unit": 2.0, "band_gap_with_spin_orbit_eV": 1.22, "dimensions_of_bonding": 3, "is_polar": false, "nearest_neighbours_Å": {"Np–O": 1.99, "Y–O": 2.26, "K–O": 3.0}, "neighbours": {"K1 and K2": "12 O at 3.00 to 3.04 Å [KO₁₂ cuboctahedron]", "Y": "6 O (4 at 2.26 and 2 at 2.28 Å) [YO₆ octahedron]", "Np1 and Np3": "6 O at 2.01 to 2.14 Å [NpO₆ octahedron]", "Np2": "6 O (2 at 1.99, 2 at 2.21 and 2 at 2.23 Å) [NpO₆ octahedron, uneven bonds]", "O1, O3 and O5": "1 Np at 1.99 to 2.01 Å, 1 Y at 2.26 to 2.28 Å and 4 K at 3.01 to 3.03 Å", "O2, O4 and O6": "2 Np at 2.04 to 2.23 Å (178 to 180° apart) and 4 K at 3.00 to 3.04 Å"}, "shortest_distances_of_other_pairs_Å": {"K–Y": 3.69, "K–Np": 3.69}, "lowest_mixture_of_other_formulas": [{"formula": "K2NpO4", "space_group": "I4/mmm", "share_of_atoms": 0.7, "formation_energy_eV_per_atom": -2.67, "structure_is_from": "the Materials Project"}, {"formula": "YNpO4", "space_group": "R-3m", "share_of_atoms": 0.3, "formation_energy_eV_per_atom": -3.625, "structure_is_from": "Alexandria"}], "energy_above_that_mixture_meV_per_atom": 3}, "notes_on_the_results": {"notes": ["The crystal's structure is within 0.1 Å of space group I4/mmm.", "The crystal's relaxation began in space group Im-3m with 20 atoms in the primitive cell, and didn't keep that symmetry.", "Through its 6 O, Y shares corners with 6 Np. Through its 6 O, each Np shares corners with 2 Y and 4 Np (Np–O–Np 178 to 180°). That count leaves out K.", "No other structure of this formula was found to lie lower.", "The magnetic order is undecided, since the lowest states are too close to rank with confidence.", "Occupations of the f shells' natural orbitals, out of 1 for each spin, with U = 1 eV on Np: Np2, majority 0.99, 0.98, 0.41, 0.21, 0.18, 0.09, 0.08 and minority 0.27, 0.15 × 2, 0.08 × 2, 0.04, 0.00; Np3, majority 1.00, 0.41, 0.37, 0.30, 0.16, 0.14, 0.13 and minority 0.30, 0.27, 0.20, 0.14, 0.13, 0.11, 0.00; Np1, majority 1.00, 0.41, 0.35, 0.31, 0.15, 0.14, 0.12 and minority 0.31, 0.26, 0.22, 0.15, 0.13, 0.12, 0.00. These 5f orbitals are found without spin–orbit coupling, which would mix them, so the real states are combinations of them.", "The electrons with a U may settle in several states, and this is the lowest that a search found in this cell. The orbitals with a U have less symmetry than the starting structure, and the atoms were free to follow.", "Whether the band gap is direct is left open, since the calculated cell is nearly 4 copies of a smaller one, whose bands it folds together."]}, "run_times": {"relaxation_and_ground_state": ["The learned potential PET-OMat, first guess at the structure, which DFT may not use (20 atoms): 9 s on 4 vCPUs (AMD EPYC).", "r²SCAN+U single point, 13 runs (20 atoms): from 20 s to 72 s (both of those: 3×3×3 k-mesh, spin-polarised) on 4 vCPUs, summing to 9.7 min.", "r²SCAN+U single point, 12 runs (spin-polarised): from 8 s (20 atoms, 3×3×3 k-mesh, light settings) to 84 s (40 atoms, 20 k-points, light settings) on 16 vCPUs, summing to 6.3 min.", "r²SCAN+U search for the lowest filling of the orbitals, 3 runs (20 atoms, spin-polarised, light settings): from 3.5 min (8 k-points) to 12 min (2×2×2 k-mesh) on 4 vCPUs, summing to 21 min.", "r²SCAN+U relaxation, 7 runs (spin-polarised): from 71 s (20 atoms, 144 k-points, 2 steps) to 29 min (20 atoms, 144 k-points, 11 steps) on 16 vCPUs, summing to 56 min.", "r²SCAN+U single point with band energies, 3 runs (20 atoms, spin-polarised): from 20 s (3×3×3 k-mesh, bands at 14 k-points) to 1.7 min (144 k-points, bands at 41 k-points) on 16 vCPUs, summing to 2.9 min.", "r²SCAN+U+SOC single point with band energies, 2 runs (20 atoms, 3×3×3 k-mesh): 1.9 min (bands at 14 k-points) and 18 min (with a search for the band edges over many further k-points) on 16 vCPUs (AMD EPYC).", "Together these used 25 vCPU-hours."]}}